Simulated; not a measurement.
{"formula": "C14H20MnN2O10", "space_group": "P-1", "property": "electric field gradients and quadrupole couplings", "method": {"name": "r²SCAN+rVV10", "program": "dft", "known_error": "In our tests on 74 crystals, none a known magnet or with a U, 83 quadrupole couplings lay typically 10% from the measured ones, but small ones can be far off, and in four salts with nearly degenerate d orbitals Fe's Mössbauer splittings were mostly 1.6 to 3 times too large."}, "notes": ["The gradients are for atoms at rest. Vzz is the tensor's principal value of largest size. A coupling is the size of eQVzz/h, for the isotope's tabulated quadrupole moment Q (Stone, IAEA, INDC(NDS)-0833, 2021). A site's number counts its element's sites in the structure's order.", "The gradients are those of the magnetic state, whose order, uneven filling of the orbitals or slight distortion can give a site a gradient or an asymmetry that the structure's symmetry forbids. Where it makes a site's atoms differ, the largest is given. An NQR line leaves out the hyperfine field of that order, which would split it.", "Our tests had no ²H, and no ¹⁴N in a molecule. Where water or a CH₃, NH₃ or NH₄ group turns, a measured coupling is an average, and can be far smaller.", "The remaining notes are on the crystal's structure and ground state.", "Without a U, the gap in r²SCAN+rVV10 of a compound with moments on an open d shell can be several times too narrow.", "r²SCAN+rVV10 can choose the wrong magnetic order, or give one to a crystal that really has none."], "caution": "Some of these results are doubtful; see the notes after them.", "structure": {"cell": {"a": 5.345, "b": 8.487, "c": 9.933, "alpha": 105.63, "beta": 99.94, "gamma": 103.32}, "sites": [["N", "2i", 0.1396, 0.2749, 0.6188], ["H", "2i", 0.193, 0.2557, 0.8261], ["H", "2i", 0.1869, 0.3509, 0.1266], ["H", "2i", 0.225, 0.8344, 0.3533], ["H", "2i", 0.2637, 0.7905, 0.0615], ["H", "2i", 0.3254, 0.2517, 0.3108], ["H", "2i", 0.4214, 0.3116, 0.0548], ["H", "2i", 0.4338, 0.9657, 0.6188], ["H", "2i", 0.4607, 0.3986, 0.7989], ["H", "2i", 0.4804, 0.9684, 0.1388], ["H", "2i", 0.4986, 0.3765, 0.5784], ["Mn", "1a", 0, 0, 0], ["C", "2i", 0.0736, 0.8694, 0.6804], ["C", "2i", 0.1179, 0.8197, 0.4344], ["C", "2i", 0.1301, 0.4973, 0.84], ["C", "2i", 0.1968, 0.2307, 0.3811], ["C", "2i", 0.2273, 0.891, 0.5793], ["C", "2i", 0.2451, 0.3531, 0.7745], ["C", "2i", 0.294, 0.3004, 0.5273], ["O", "2i", 0.09, 0.5016, 0.226], ["O", "2i", 0.1752, 0.9379, 0.8167], ["O", "2i", 0.2533, 0.2575, 0.0741], ["O", "2i", 0.2712, 0.6009, 0.9606], ["O", "2i", 0.2898, 0.9099, 0.1217]], "relaxed_in": "r²SCAN+rVV10", "starting_structure": "a measured one from the Crystallography Open Database"}, "values": {"sites": {"N": {"Vzz_1e21_V_per_m2": -4.52, "asymmetry": 0.08, "isotope": "14N", "quadrupole_coupling_size_MHz": 2.23, "highest_NQR_line_MHz": 1.72}, "H1": {"Vzz_1e21_V_per_m2": 2.61, "asymmetry": 0.08, "isotope": "2H", "quadrupole_coupling_size_MHz": 0.18, "highest_NQR_line_MHz": 0.139}, "H2": {"Vzz_1e21_V_per_m2": 2.71, "asymmetry": 0.16, "isotope": "2H", "quadrupole_coupling_size_MHz": 0.187, "highest_NQR_line_MHz": 0.148}, "H3": {"Vzz_1e21_V_per_m2": 2.76, "asymmetry": 0.11, "isotope": "2H", "quadrupole_coupling_size_MHz": 0.191, "highest_NQR_line_MHz": 0.148}, "H4": {"Vzz_1e21_V_per_m2": 2.94, "asymmetry": 0.14, "isotope": "2H", "quadrupole_coupling_size_MHz": 0.203, "highest_NQR_line_MHz": 0.159}, "H5": {"Vzz_1e21_V_per_m2": 2.83, "asymmetry": 0.06, "isotope": "2H", "quadrupole_coupling_size_MHz": 0.196, "highest_NQR_line_MHz": 0.15}, "H6": {"Vzz_1e21_V_per_m2": 3.18, "asymmetry": 0.14, "isotope": "2H", "quadrupole_coupling_size_MHz": 0.22, "highest_NQR_line_MHz": 0.172}, "H7": {"Vzz_1e21_V_per_m2": 2.92, "asymmetry": 0.07, "isotope": "2H", "quadrupole_coupling_size_MHz": 0.201, "highest_NQR_line_MHz": 0.155}, "H8": {"Vzz_1e21_V_per_m2": 2.64, "asymmetry": 0.09, "isotope": "2H", "quadrupole_coupling_size_MHz": 0.182, "highest_NQR_line_MHz": 0.141}, "H9": {"Vzz_1e21_V_per_m2": 3.13, "asymmetry": 0.11, "isotope": "2H", "quadrupole_coupling_size_MHz": 0.216, "highest_NQR_line_MHz": 0.168}, "H10": {"Vzz_1e21_V_per_m2": 2.68, "asymmetry": 0.09, "isotope": "2H", "quadrupole_coupling_size_MHz": 0.185, "highest_NQR_line_MHz": 0.143}, "Mn": {"Vzz_1e21_V_per_m2": -1.37, "asymmetry": 0.85, "Vzz_axis": "at 16° to its shortest bond (to O)", "isotope": "55Mn", "quadrupole_coupling_size_MHz": 10.9, "highest_NQR_line_MHz": 2.96}, "C1": {"Vzz_1e21_V_per_m2": 3.6, "asymmetry": 0.7}, "C2": {"Vzz_1e21_V_per_m2": -3.21, "asymmetry": 0.57}, "C3": {"Vzz_1e21_V_per_m2": 3.69, "asymmetry": 0.17}, "C4": {"Vzz_1e21_V_per_m2": 2.21, "asymmetry": 0.22}, "C5": {"Vzz_1e21_V_per_m2": 1.91, "asymmetry": 0.12}, "C6": {"Vzz_1e21_V_per_m2": 3.75, "asymmetry": 0.23}, "C7": {"Vzz_1e21_V_per_m2": -3.23, "asymmetry": 0.48}, "O1": {"Vzz_1e21_V_per_m2": -11.9, "asymmetry": 0.51, "isotope": "17O", "quadrupole_coupling_size_MHz": 7.38, "highest_NQR_line_MHz": 2.11}, "O2": {"Vzz_1e21_V_per_m2": 12.1, "asymmetry": 0.98, "isotope": "17O", "quadrupole_coupling_size_MHz": 7.48, "highest_NQR_line_MHz": 1.99}, "O3": {"Vzz_1e21_V_per_m2": -13.1, "asymmetry": 0.66, "isotope": "17O", "quadrupole_coupling_size_MHz": 8.11, "highest_NQR_line_MHz": 2.27}, "O4": {"Vzz_1e21_V_per_m2": -12.2, "asymmetry": 0.69, "isotope": "17O", "quadrupole_coupling_size_MHz": 7.56, "highest_NQR_line_MHz": 2.1}, "O5": {"Vzz_1e21_V_per_m2": -11.5, "asymmetry": 0.85, "isotope": "17O", "quadrupole_coupling_size_MHz": 7.15, "highest_NQR_line_MHz": 1.94}}}, "ground_state": {"method": "r²SCAN+rVV10", "program": "dft", "energy_above_hull_meV_per_atom": 147, "magnetic_order": "ferromagnetic", "kind_of_order_is_decided_in_this_method": false}, "notes_on_the_results": {"notes": ["By Löwdin's projections, Mn's d orbitals hold 5.22 electrons, and dxy + dx²−y² − (dxz + dyz)/2 − dz² is 0.00, with z along the axis of Vzz. These counts move charge from anions to cations, so they compare only between sites with like neighbours, and to about 0.03 electron. A positive imbalance makes Vzz more positive, but uneven p orbitals, which aren't counted, often outweigh it.", "Where the asymmetry is near 1, Vzz's sign and axis say little.", "The remaining notes are on the crystal's structure and ground state.", "Its volume ends 7% smaller and its cell's b ends 6% shorter than in the measured structure from which it began. The calculation leaves out thermal and zero-point expansion.", "The magnetic order is undecided, since the lowest states are too close to rank with confidence.", "The gap depends on the order: in r²SCAN+rVV10 and on the same k-points, another state, with opposed spins and no net moment, has a gap that is 0.11 eV wider."]}, "run_times": {"this_property": ["r²SCAN+rVV10 single point with electric field gradients (47 atoms, 128 k-points, spin-polarised): 89 s on 16 vCPUs (AMD EPYC).", "r²SCAN+rVV10 single point (47 atoms, 128 k-points, spin-polarised): 1.8 min on 16 vCPUs (Intel Xeon).", "Together these used 53 vCPU-minutes."]}}